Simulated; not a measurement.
{"formula": "Ca2RhPd3Sb4", "space_group": "P-4m2", "property": "plasma frequency and Fermi velocity", "method": {"name": "r²SCAN", "program": "The DFT code and BoltzTraP2 26.3.1", "known_error": "In our tests on 28 metals, its plasma frequencies missed the measured ones by 13% in the median and were mostly too high, most of all in the magnets Fe and FeSn, at 1.7 and 2.6 times the measured."}, "notes": ["BoltzTraP2 interpolated the bands from 594 irreducible k-points. The sums over the Fermi surface are at 300 K, without spin–orbit coupling. The plasma frequency is Drude's, unscreened. All electrons are taken to have one mean free path λ, which isn't calculated. Correlations that make electrons heavier are left out."], "structure": {"cell": {"a": 4.549, "c": 10.81}, "sites": [["Ca", "2g", 0, 0.5, 0.2372], ["Rh", "1a", 0, 0, 0], ["Pd", "1b", 0.5, 0.5, 0], ["Pd", "2g", 0, 0.5, 0.6359], ["Sb", "1c", 0.5, 0.5, 0.5], ["Sb", "1d", 0, 0, 0.5], ["Sb", "2g", 0, 0.5, 0.8753]], "relaxed_in": "r²SCAN", "starting_structure": "a calculated one from the Alexandria database"}, "values": {"plasma_frequency_eV": 3.89, "rms_fermi_velocity_1e5_m_per_s": 4.9, "resistivity_times_mean_free_path_1e-16_ohm_m2": 17.3, "lowest_plasma_frequency_eV": 2.27, "highest_plasma_frequency_eV": 4.49, "resistivity_times_mean_free_path_along_best_axis_1e-16_ohm_m2": 13.2, "resistivity_times_mean_free_path_along_worst_axis_1e-16_ohm_m2": 45.5}, "ground_state": {"method": "r²SCAN", "program": "dft", "energy_above_hull_meV_per_atom": 79, "magnetic_order": "none"}, "notes_on_the_results": {"notes": ["The plasma frequency is 4.49 eV in the ab plane and 2.27 along c, with a root mean square of 3.89. On their own k-mesh, these sums have 0.54 states per eV and atom at the Fermi level.", "The resistivity times λ is 13.2 × 10⁻¹⁶ Ω m² in the ab plane and 45.5 along c, with a harmonic mean of 17.3."]}, "run_times": {"this_property": ["r²SCAN single point with band energies (10 atoms, 196 k-points, bands at 40 k-points): 23 s on 4 vCPUs (AMD EPYC).", "r²SCAN single point with band energies, 6 runs (10 atoms, 196 k-points): from 16 s (bands at 228 k-points) to 43 s (bands at 320 k-points) on 16 vCPUs (AMD EPYC), summing to 3.0 min.", "BoltzTraP2, band interpolation and Boltzmann transport, 4 runs (10 atoms): from 4 s (5 bands, 40 irreducible k-points) to 8 s (6 bands, 594 irreducible k-points) on 4 vCPUs (AMD EPYC), summing to 22 s.", "Together these used 51 vCPU-minutes."]}}